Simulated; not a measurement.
{"material": "Hf0.25Zr0.75O2 with uncompensated vacancies on 3.12% of the O sites, stress-free", "series": ["Hf0.25Zr0.75O2 with n uncompensated anion vacancies, in a cell of 32 formula units, stress-free: the number n changes", "Fluorite oxides with 2 uncompensated anion vacancies, in a cell of 32 formula units, stress-free: the host changes"], "method": "Plane-wave PAW DFT in our DFT code, with static nuclei, in a neutral periodic cell of 32 formula units, Zr24Hf8O62. Structures were searched with the learned potential PET-MAD, which also proposed the steps, and relaxed on r²SCAN+rVV10's forces at the k-point (¼, ¼, ¼). Values in r²SCAN, PBEsol and LDA are each relaxed again in that functional, on its own lattice, and HSE06's are single points on the r²SCAN+rVV10 structures. Energies, gaps and charges are taken on four k-points that include Γ, after a search for lower electronic states, which also tries spin in the main method, and in the others if the gap is narrow. A gap is between the last filled and the first empty level there, a defect's included. The smooth cutoff is centred at 570 eV, or 510 eV in HSE06. The cell's edges are free and its angles held, but for the monoclinic phase's own. The polar phase's long axis is a, its polar and spacer layers alternate along b, and its polar axis is c. Space groups are those of the pure oxides. Each phase was tested for a plateau by relaxing its atoms further, towards 0.001 eV/Å, and then its cell if they moved, and any fall of over 0.5 meV per formula unit was kept. The cations are in one fixed quasi-random arrangement. Coordinations are Hoppe's effective ones, with their weighted bond lengths. Uncompensated vacancies were put in one at a time, and r²SCAN+rVV10 tried each on every distinct site of each stress-free phase. The search for the tetragonal phase leans against forms in which Hf and Zr lose their eighth bond, and of two searches for a sevenfold phase, one that keeps it whole is preferred to one that half collapses. Two cells' levels are lined up by the mean electrostatic potential at their O atoms. There is no vibrational, surface or interface energy.", "known_errors": ["The checks against measurements give mean differences, for r²SCAN+rVV10 unless another method is named. Our marks were set beforehand. A value's is in brackets, and changes between compositions or stresses have to be within 50% of their size, with 80% going the right way.", "The polar phase's lattice constants, against measured ones of HfO2 with Ce, Y or Zr and of ZrO2: 0.6% off on 16 values (mark 1%). This met our marks.", "The HSE06 gap, against a film of Hf0.5Zr0.5O2: 6% too high on 1 value (mark 10%). This met our marks.", "The tetragonal phase's energy over the monoclinic's at 0 K, against the heats of that change in hot HfO2 and ZrO2: 28% too high on 2 values (mark 30%); the change is 98% off. This missed our marks.", "Whether the dopants with which one lab found a high remanent polarisation (Y, La, Sr, Ba, Nd, Sm and Er) favour polar over monoclinic HfO2, at 6.25%, more than those with a low one (Al, Ga, In, Mg, Co and Ni): 42 of 42 pairs go the right way. This met our marks. The order within either group wasn't tested.", "Which way HfO2's phases move with more Y, Sr, Ba, Mg or Ce, against experiment: 5 of 6 go the right way. This met our marks. The wrong one is Mg's.", "Other dopants weren't checked, nor the effects of vacancies or strain.", "VASP's r²SCAN+rVV10 differs by 6% on 23 energies (of 36 meV per formula unit on average).", "In undoped crystals, on 33 energies (of 47 meV per formula unit on average), the differences from the RPA are 6% for r²SCAN+rVV10, 33% for r²SCAN, 13% for PBEsol, 35% for LDA and 50% for HSE06.", "A doped cell's stress-free phases are searched twice, the second time harder. So a lower form may remain.", "Another quasi-random arrangement of the dopants changed 84 energies between phases by 24% on average, and 28 meV per formula unit at most."], "energy_over_the_polar_phase_meV_per_formula_unit": {"monoclinic (P2₁/c)": {"r²SCAN+rVV10": -29.2, "r²SCAN": -45.5, "PBEsol": -45.3, "LDA": -33.4, "HSE06": -56.9, "methods_agree_on_the_sign": "yes"}, "antipolar orthorhombic (Pbca)": {"r²SCAN+rVV10": -17.6, "r²SCAN": -14.0, "PBEsol": -15.3, "LDA": -17.1, "HSE06": -11.9, "methods_agree_on_the_sign": "yes"}, "tetragonal (P4₂/nmc)": {"r²SCAN+rVV10": 31.3, "r²SCAN": 34.5, "PBEsol": 31.7, "LDA": 17.4, "HSE06": 33.8, "methods_agree_on_the_sign": "yes"}}, "lowest_of_these": {"r²SCAN+rVV10": "monoclinic", "r²SCAN": "monoclinic", "PBEsol": "monoclinic", "LDA": "monoclinic", "HSE06": "monoclinic"}, "changes": {"from": "Hf0.25Zr0.75O2, stress-free", "the monoclinic (P2₁/c) phase's energy over the polar phase's, in meV per formula unit": {"r²SCAN+rVV10": 7.2, "r²SCAN": 7.4, "PBEsol": 9.2, "LDA": 8.3, "HSE06": 7.0, "methods_agree_on_the_sign": "yes"}, "the antipolar orthorhombic (Pbca) phase's energy over the polar phase's, in meV per formula unit": {"r²SCAN+rVV10": -2.3, "r²SCAN": -2.5, "PBEsol": -2.7, "LDA": -2.6, "HSE06": -2.9, "methods_agree_on_the_sign": "yes"}, "the tetragonal (P4₂/nmc) phase's energy over the polar phase's, in meV per formula unit": {"r²SCAN+rVV10": -9.0, "r²SCAN": -8.8, "PBEsol": -6.5, "LDA": -7.2, "HSE06": -9.0, "methods_agree_on_the_sign": "yes"}, "the polar phase's gap, in eV": {"r²SCAN+rVV10": -2.91, "r²SCAN": -2.92, "PBEsol": -2.68, "LDA": -2.72, "HSE06": -3.42, "methods_agree_on_the_sign": "yes"}, "the polar phase's last filled and first empty levels, in eV": {"HSE06": [3.15, -0.26]}}, "phases": {"polar orthorhombic (Pca2₁)": {"search": "The last vacancy had 63 distinct sites, and r²SCAN+rVV10 refined 6.", "r²SCAN+rVV10": {"a_b_c_A": [5.259, 5.052, 5.054], "volume_per_cation_site_A3": 33.57, "by_element": {"Hf": {"coordination": 6.7, "bond_A": 2.128, "bader_charge_e": 2.71}, "Zr": {"coordination": 6.5, "bond_A": 2.144, "bader_charge_e": 2.59}, "O": {"coordination": 3.4, "bond_A": 2.138, "bader_charge_e": -1.35}}, "mean_anion_shifts_from_fluorite_A": {"tetragonal_along_a": 0.367, "polar_along_c": 0.305, "antipolar_along_c": 0.3}, "rms_shift_from_the_pure_phase_A": 0.04}, "r²SCAN": {"a_b_c_A": [5.273, 5.063, 5.07]}, "PBEsol": {"a_b_c_A": [5.247, 5.044, 5.044]}, "LDA": {"a_b_c_A": [5.204, 5.008, 5.001]}, "gap_eV": {"r²SCAN+rVV10": 1.58, "r²SCAN": 1.56, "PBEsol": 1.27, "LDA": 1.25, "HSE06": 2.2}, "lowest_sites_found": [{"what": "anion vacancy", "bonded_sites": ["Hf", "Zr", "Zr", "Zr"], "nearest_vacancy_A": 3.5}, {"what": "anion vacancy", "bonded_sites": ["Zr", "Zr", "Zr", "Zr"], "nearest_vacancy_A": 3.5}]}, "monoclinic (P2₁/c)": {"search": "The last vacancy had 63 distinct sites, and r²SCAN+rVV10 refined 6.", "r²SCAN+rVV10": {"a_b_c_A": [5.273, 5.116, 5.218], "angles_deg": [90.0, 90.0, 99.1], "volume_per_cation_site_A3": 34.75, "by_element": {"Hf": {"coordination": 6.8, "bond_A": 2.13, "bader_charge_e": 2.72}, "Zr": {"coordination": 6.5, "bond_A": 2.139, "bader_charge_e": 2.58}, "O": {"coordination": 3.4, "bond_A": 2.137, "bader_charge_e": -1.35}}}, "r²SCAN": {"a_b_c_A": [5.314, 5.141, 5.211], "angles_deg": [90.0, 90.0, 99.4]}, "PBEsol": {"a_b_c_A": [5.283, 5.118, 5.199], "angles_deg": [90.0, 90.0, 99.5]}, "LDA": {"a_b_c_A": [5.222, 5.071, 5.172], "angles_deg": [90.0, 90.0, 99.4]}, "gap_eV": {"r²SCAN+rVV10": 1.03, "r²SCAN": 1.04, "PBEsol": 0.68, "LDA": 0.61, "HSE06": 1.58}, "last_filled_and_first_empty_levels'_shifts_from_the_polar_phase_eV": {"HSE06": [0.54, -0.08]}, "lowest_sites_found": [{"what": "anion vacancy", "bonded_sites": ["Zr", "Zr", "Zr", "Zr"], "nearest_vacancy_A": 4.3}, {"what": "anion vacancy", "bonded_sites": ["Zr", "Zr", "Zr"], "nearest_vacancy_A": 4.3}]}, "antipolar orthorhombic (Pbca)": {"search": "The last vacancy had 63 distinct sites, and r²SCAN+rVV10 refined 6.", "r²SCAN+rVV10": {"a_b_c_A": [5.25, 5.024, 5.055], "volume_per_cation_site_A3": 33.33, "by_element": {"Hf": {"coordination": 6.9, "bond_A": 2.135, "bader_charge_e": 2.73}, "Zr": {"coordination": 6.5, "bond_A": 2.144, "bader_charge_e": 2.59}, "O": {"coordination": 3.4, "bond_A": 2.14, "bader_charge_e": -1.35}}}, "r²SCAN": {"a_b_c_A": [5.259, 5.038, 5.071]}, "PBEsol": {"a_b_c_A": [5.241, 5.015, 5.045]}, "LDA": {"a_b_c_A": [5.203, 4.978, 5.001]}, "gap_eV": {"r²SCAN+rVV10": 1.64, "r²SCAN": 1.62, "PBEsol": 1.31, "LDA": 1.28, "HSE06": 2.25}, "last_filled_and_first_empty_levels'_shifts_from_the_polar_phase_eV": {"HSE06": [-0.07, -0.02]}, "lowest_sites_found": [{"what": "anion vacancy", "bonded_sites": ["Zr", "Zr", "Zr", "Zr"], "nearest_vacancy_A": 3.7}, {"what": "anion vacancy", "bonded_sites": ["Zr", "Zr", "Zr", "Zr"], "nearest_vacancy_A": 3.7}]}, "tetragonal (P4₂/nmc)": {"search": "The last vacancy had 59 distinct sites, and r²SCAN+rVV10 refined 6.", "r²SCAN+rVV10": {"a_b_c_A": [5.185, 5.068, 5.068], "volume_per_cation_site_A3": 33.29, "by_element": {"Hf": {"coordination": 6.5, "bond_A": 2.135, "bader_charge_e": 2.73}, "Zr": {"coordination": 6.5, "bond_A": 2.157, "bader_charge_e": 2.6}, "O": {"coordination": 3.3, "bond_A": 2.151, "bader_charge_e": -1.36}}, "rms_shift_from_the_pure_phase_A": 0.05, "share_of_Hf_and_Zr_with_eight_bonds_of_those_that_vacancies_allow": 1}, "r²SCAN": {"a_b_c_A": [5.209, 5.079, 5.079]}, "PBEsol": {"a_b_c_A": [5.164, 5.058, 5.058]}, "LDA": {"a_b_c_A": [5.101, 5.02, 5.02]}, "gap_eV": {"r²SCAN+rVV10": 1.32, "r²SCAN": 1.34, "PBEsol": 1.02, "LDA": 0.88, "HSE06": 1.93}, "last_filled_and_first_empty_levels'_shifts_from_the_polar_phase_eV": {"HSE06": [0.47, 0.2]}, "lowest_sites_found": [{"what": "anion vacancy", "bonded_sites": ["Hf", "Zr", "Zr", "Zr"], "nearest_vacancy_A": 4.4}, {"what": "anion vacancy", "bonded_sites": ["Zr", "Zr", "Zr", "Zr"], "nearest_vacancy_A": 4.4}]}, "non-polar orthorhombic (Pbcn)": {"not_found": "The Pbcn phase wasn't found with fewer vacancies, so there was no cell to put these in."}}, "r²SCAN+rVV10_structure_of_the_polar_phase": {"cell_A": [[10.519, 0.0, 0.0], [0.0, 10.104, 0.0], [0.0, 0.0, 10.108]], "fractional_positions": {"Hf": "0.0165 0.0101 0.9994; 0.9838 0.2417 0.7499; 0.2680 0.7441 0.5026; 0.4828 0.2396 0.2499; 0.4842 0.2418 0.7510; 0.5168 0.5083 0.0004; 0.7344 0.0095 0.7509; 0.7660 0.2405 0.9987", "Zr": "0.0150 0.0072 0.4997; 0.9839 0.2407 0.2493; 0.0141 0.5088 0.0002; 0.0140 0.5093 0.4953; 0.9886 0.7383 0.2475; 0.9835 0.7431 0.7493; 0.2332 0.0087 0.2483; 0.2344 0.0102 0.7507; 0.2658 0.2433 0.0000; 0.2650 0.2420 0.4998; 0.2337 0.5079 0.2519; 0.2328 0.5092 0.7484; 0.2666 0.7414 0.0000; 0.5161 0.0098 0.9988; 0.5158 0.0096 0.5008; 0.5147 0.5080 0.5019; 0.4841 0.7416 0.2504; 0.4860 0.7411 0.7510; 0.7346 0.0074 0.2487; 0.7659 0.2397 0.5008; 0.7312 0.5047 0.2515; 0.7344 0.5081 0.7516; 0.7676 0.7434 0.0028; 0.7667 0.7410 0.4986", "O": "0.1318 0.1460 0.1243; 0.1171 0.1443 0.3753; 0.1326 0.1454 0.6256; 0.1162 0.1461 0.8749; 0.0605 0.4141 0.1849; 0.1840 0.4144 0.4343; 0.0666 0.4108 0.6857; 0.1858 0.4144 0.9363; 0.1326 0.6465 0.1321; 0.1322 0.6459 0.6173; 0.1170 0.6466 0.8749; 0.0642 0.9138 0.1804; 0.1826 0.9068 0.4290; 0.0663 0.9113 0.6830; 0.1849 0.9129 0.9339; 0.3837 0.1049 0.1253; 0.3664 0.1056 0.3756; 0.3835 0.1076 0.6256; 0.3679 0.1071 0.8747; 0.3130 0.3348 0.1847; 0.4338 0.3404 0.4298; 0.3174 0.3403 0.6825; 0.4350 0.3401 0.9315; 0.3855 0.6051 0.1252; 0.3601 0.6100 0.3762; 0.3832 0.6067 0.6259; 0.3676 0.6048 0.8760; 0.3163 0.8394 0.1818; 0.4353 0.8399 0.4330; 0.3155 0.8400 0.6827; 0.4343 0.8394 0.9326; 0.6329 0.1461 0.1252; 0.6161 0.1447 0.3747; 0.6330 0.1450 0.6268; 0.6178 0.1469 0.8747; 0.5622 0.4089 0.1820; 0.6848 0.4108 0.4352; 0.5662 0.4105 0.6828; 0.6833 0.4096 0.9331; 0.6383 0.6401 0.1257; 0.6146 0.6433 0.3766; 0.6336 0.6448 0.6264; 0.6165 0.6443 0.8770; 0.5665 0.9095 0.1807; 0.6848 0.9107 0.4329; 0.5657 0.9126 0.6847; 0.6861 0.9148 0.9331; 0.8819 0.1046 0.1236; 0.8666 0.1030 0.3747; 0.8829 0.1044 0.6261; 0.8671 0.1059 0.8746; 0.8162 0.3411 0.1771; 0.9337 0.3359 0.4318; 0.8162 0.3382 0.6837; 0.9343 0.3382 0.9315; 0.8700 0.6036 0.3676; 0.8819 0.6050 0.6267; 0.8669 0.6037 0.8845; 0.8152 0.8340 0.1869; 0.9368 0.8345 0.4381; 0.8144 0.8396 0.6838; 0.9347 0.8421 0.9309"}}, "run_times": ["one phase's search with PET-MAD, and its r²SCAN+rVV10 relaxations in our DFT code, 5 runs (96 atoms): 59 to 86 s each on 4 vCPUs (AMD EPYC).", "r²SCAN+rVV10 single points in our DFT code with a vacancy on each distinct site, and relaxations with steps from PET-MAD, 9 runs (94 to 95 atoms): 2,200 to 3,475 s each on 4 vCPUs (AMD EPYC).", "tighter r²SCAN+rVV10 relaxations of the phases in our DFT code, 4 runs (94 atoms): 78 to 86 s each on 8 vCPUs (Intel Xeon).", "r²SCAN+rVV10 single points in our DFT code, with a search for lower electronic states and Bader charges (94 atoms): 1,624 s on 16 vCPUs (AMD EPYC).", "the phases, bands and saddle relaxed again in r²SCAN, in our DFT code, with steps from PET-MAD (94 atoms): 33,368 s on 8 vCPUs (AMD EPYC).", "tighter r²SCAN relaxations of the phases in our DFT code (94 atoms): 204 s on 8 vCPUs (AMD EPYC).", "r²SCAN single points in our DFT code, with a search for lower electronic states (94 atoms): 463 s on 16 vCPUs (AMD EPYC).", "the phases, bands and saddle relaxed again in PBEsol, in our DFT code, with steps from PET-MAD (94 atoms): 16,026 s on 8 vCPUs (AMD EPYC).", "tighter PBEsol relaxations of the phases in our DFT code (94 atoms): 160 s on 8 vCPUs (AMD EPYC).", "PBEsol single points in our DFT code, with a search for lower electronic states (94 atoms): 728 s on 16 vCPUs (Intel Xeon).", "the phases, bands and saddle relaxed again in LDA, in our DFT code, with steps from PET-MAD (94 atoms): 18,443 s on 8 vCPUs (AMD EPYC).", "tighter LDA relaxations of the phases in our DFT code (94 atoms): 142 s on 8 vCPUs (AMD EPYC).", "LDA single points in our DFT code, with a search for lower electronic states (94 atoms): 171 s on 16 vCPUs (AMD EPYC).", "HSE06 single points in our DFT code, with a search for lower electronic states (94 atoms): 218 s on one H200."]}